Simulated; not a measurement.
{"formula": "Sr4(CN2)N2", "space_group": "Pnma", "property": "Seebeck coefficient against doping and temperature", "of": {"carriers": "holes"}, "method": {"name": "Boltzmann equation at a constant relaxation time, on r²SCAN's bands with spin–orbit coupling", "program": "The DFT code and BoltzTraP2 26.3.1", "known_error": "In our only tests with gaps over 1 eV in r²SCAN, on three oxides and TiCoSb, whose gaps reach 2.2 eV, it fell short of all 14 measured coefficients, typically by a third. Our checks add no k-points between the lines that a note describes, so a value can occasionally be off by several times what they show, above all where many bands cross near an edge, as in a supercell."}, "notes": ["Each mass is that of one parabolic band with as many holes and the same conductivity or Seebeck coefficient.", "While one sign of carrier conducts, the coefficient depends on how the relaxation time changes with energy, and not on its length. The second set of values has scattering in proportion to the density of states, which in doped crystals missed measurements by more, nearly always falling short, and sometimes had the wrong sign.", "Doping only moves the Fermi level in the static crystal's bands, which is crude at 10²¹ per cm³. Phonon drag and polarons are left out, and whether the crystal can be so doped or so heated isn't calculated.", "The remaining notes are on the crystal's structure and ground state.", "The gap in r²SCAN is typically 20 to 30% too narrow, by our tests."], "caution": "Some of these results are doubtful; see the notes after them.", "structure": {"cell": {"a": 12.27, "b": 3.815, "c": 14.417}, "sites": [["Sr", "4c", 0.0946, 0.25, 0.185], ["Sr", "4c", 0.1591, 0.25, 0.7607], ["Sr", "4c", 0.3752, 0.25, 0.4674], ["Sr", "4c", 0.3866, 0.25, 0.9028], ["C", "4c", 0.3515, 0.25, 0.097], ["N", "4c", 0.013, 0.25, 0.8795], ["N", "4c", 0.2204, 0.25, 0.3302], ["N", "4c", 0.2598, 0.25, 0.0622], ["N", "4c", 0.4448, 0.25, 0.1298]], "relaxed_in": "r²SCAN", "starting_structure": "a measured one from the Crystallography Open Database"}, "values": {"net_doping_per_cm3": [1e+18, 1e+19, 1e+20, 1e+21], "seebeck_coefficient_microvolt_per_K": {"300 K": [710, 512, 314, 112], "600 K": [768, 570, 371, 174], "900 K": [800, 621, 423, 228]}, "seebeck_coefficient_with_scattering_by_density_of_states_microvolt_per_K": {"300 K": [692, 494, 295, 91], "600 K": [742, 544, 345, 144], "900 K": [249, 582, 390, 194]}, "seebeck_coefficient_by_axis_microvolt_per_K": {"a": {"300 K": [704, 506, 307, 101], "600 K": [746, 548, 349, 146], "900 K": [770, 580, 381, 180]}, "b": {"300 K": [729, 530, 332, 137], "600 K": [812, 613, 416, 225], "900 K": [855, 690, 492, 301]}, "c": {"300 K": [775, 577, 383, null], "600 K": [null, null, null, null], "900 K": [null, null, null, null]}}, "conductivity_over_relaxation_time_1e18_per_ohm_m_s": {"300 K": [0.0051, 0.051, 0.5, 4.3], "600 K": [0.003, 0.03, 0.3, 2.6], "900 K": [0.0021, 0.02, 0.2, 1.8]}, "conductivity_over_relaxation_time_by_axis_1e18_per_ohm_m_s": {"a": {"300 K": [0.012, 0.12, 1.2, 10], "600 K": [0.0066, 0.066, 0.65, 5.4], "900 K": [0.0039, 0.038, 0.38, 3.3]}, "b": {"300 K": [0.0025, 0.025, 0.24, 2.3], "600 K": [0.0018, 0.018, 0.18, 1.7], "900 K": [0.0016, 0.016, 0.16, 1.5]}, "c": {"300 K": [0.00052, 0.0052, 0.052, null], "600 K": [null, null, null, null], "900 K": [null, null, null, null]}}, "undoped_seebeck_coefficient_microvolt_per_K": {"900 K": -798}, "undoped_seebeck_coefficient_with_scattering_by_density_of_states_microvolt_per_K": {"900 K": -818}, "undoped_seebeck_coefficient_by_axis_microvolt_per_K": {"a": {"900 K": -702}, "b": {"900 K": -839}, "c": {"900 K": -834}}, "undoped_conductivity_over_relaxation_time_1e18_per_ohm_m_s": {"900 K": 0.001}, "undoped_conductivity_over_relaxation_time_by_axis_1e18_per_ohm_m_s": {"a": {"900 K": 0.00088}, "b": {"900 K": 0.0013}, "c": {"900 K": 0.00085}}, "undoped_carriers_of_each_sign_per_cm3": {"900 K": 2e+16}, "fermi_level_below_the_valence_band_top_eV": {"300 K": [-0.17, -0.11, -0.04, 0.03], "600 K": [-0.38, -0.26, -0.14, -0.01], "900 K": [-0.62, -0.44, -0.26, -0.07]}, "conductivity_mass_in_electron_masses": {"300 K": [5.5, 5.5, 5.6, 6.6], "600 K": [9.3, 9.3, 9.4, 11], "900 K": [14, 14, 14, 15]}, "seebeck_mass_in_electron_masses": {"300 K": [5.4, 5.4, 5.3, 4.1], "600 K": [4.2, 4.2, 4.2, 3.8], "900 K": [4.2, 4.2, 4.1, 4.1]}, "highest_power_factor_over_relaxation_time_1e10_W_per_m_K2_s": {"300 K": 7.2, "600 K": 8.0, "900 K": 9.5}, "doping_at_that_power_factor_per_cm3": {"300 K": 4e+20, "600 K": 8e+20, "900 K": 1e+21}, "seebeck_coefficient_at_that_power_factor_microvolt_per_K": {"300 K": 187, "600 K": 194, "900 K": 228}, "gap_of_these_bands_eV": 1.53}, "ground_state": {"method": "r²SCAN", "program": "dft", "energy_above_hull_meV_per_atom": 0, "magnetic_order": "none"}, "notes_on_the_results": {"notes": ["The undoped crystal's own electrons and holes change the coefficient by 10 μV/K or more up to 10¹⁸ per cm³ at 900 K, and the second set's often at heavier doping and lower temperature too. Those values hang on the gap, and on giving electrons and holes the same relaxation time. r²SCAN usually makes a gap too narrow.", "The holes are so heavy that they may hop rather than move in bands, which the calculation assumes.", "The bands have a gap of 1.53 eV, against a gap of 1.53 eV without spin–orbit coupling.", "The sums count the calculated bands' states within 1.2 eV of the band edges, with BoltzTraP2's limit on the Fermi function's argument (fd._FD_XMAX) set to 60. For the second set, our script finds the mean squared velocity at each energy in bins of 0.005 meV, on up to eight randomly shifted k-meshes.", "BoltzTraP2 interpolated the bands from 351 k-points that symmetry leaves distinct, and misses further points near the edges by about 1 meV. The crystal's lattice planes lie up to 14.4 Å apart, so each k-point near a band edge was put on a line of 16 across the zone, at right angles to those planes. As a check, the sums were repeated with lines of half as many, and with a Fourier series that is smoother from one line to the next, each time with other random shifts. That changes the given tables of Seebeck coefficients and conductivities by 5% or less, with a coefficient's size taken as at least 86 μV/K and at most 500. Any that it changes by over 5%, or doesn't give, is null, as is an axis's coefficient wherever its conductivity is. So is any mass or power factor that rests on one, or itself changes by over 10%, or whose best doping isn't settled.", "The undoped values hang on the gap, and the coefficient above all on the assumption that electrons and holes have the same relaxation time. At 900 K they hold only for a perfect crystal, since a real one's defects can outnumber so few carriers. At 300 and 600 K so few carriers cross the gap that they aren't given.", "The values without an axis are for grains of all orientations side by side. It can conduct under 5% as well along c as it does at best, so the coefficient there is of little use.", "The highest power factor is sought among the dopings of 10¹⁷ to 10²¹ per cm³ that give the coefficient the carriers' own sign, and leave the Fermi level within 0.5 eV of the gap. At 900 K it is still rising at one of those limits."]}, "run_times": {"this_property": ["r²SCAN+SOC single point with band energies, 3 runs (36 atoms, 12 k-points): from 47 s (bands at 20 k-points) to 2.3 min (bands at 77 k-points) on 16 vCPUs (AMD EPYC), summing to 4.2 min.", "r²SCAN+SOC single point with band energies, 2 runs (36 atoms, 12 k-points, bands at 136 k-points): 11 to 41 min each on 16 vCPUs (Intel Xeon).", "BoltzTraP2, band interpolation and Boltzmann transport, 3 runs (36 atoms, 31 bands): from 16 s (190 irreducible k-points) to 24 s (351 irreducible k-points) on 4 vCPUs (AMD EPYC), summing to 63 s.", "Together these used 15 vCPU-hours."]}}